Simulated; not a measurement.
{"formula": "C7H6N2O5", "space_group": "Cc", "property": "relaxed structure and formation energy", "method": {"name": "r²SCAN+rVV10", "program": "dft", "known_error": "On molecular and organic crystals with hydrogen in our tests, none with a Hubbard U, it put 14 formation energies 0.1 eV per atom below their measured enthalpies, and made volumes 5% too small, on average. Its competing phases and elements may have used any of our builds. Put on one zero, their energies agreed within 0.13 meV per atom in nine of ten, but about one magnetic run in fifty ended in another state."}, "notes": ["The hull is built from a list of measured and predicted phases of these elements, in the same method. Most of those were relaxed by a learned potential and then loosely by DFT, which in a few left the potential's cell as it was.", "The formation energy leaves out zero-point energy, which matters with so much hydrogen.", "The cohesive energy is relative to free atoms, and not to free molecules.", "An organic compound can lie far above the hull and still keep, since its bonds change only over high barriers.", "The groups are judged by their atoms' distances, and leave out bonds to metals.", "A label such as C1 counts that element's sites, in the structure's order.", "The formation energy is relative to graphite, H₂ molecules, O₂ molecules and N₂ molecules.", "Our list of phases has no other structure of this formula, so none was compared.", "In a crystal of molecules, the gap in r²SCAN+rVV10 was typically 35 to 45% narrower than by G₀W₀ in our tests."], "caution": "Some of these results are doubtful; see the notes after them.", "structure": {"cell": {"a": 3.552, "b": 14.703, "c": 14.578, "beta": 92.3}, "sites": [["C", "4a", 0, 0.0228, 0], ["C", "4a", 0.0593, 0.0662, 0.4725], ["C", "4a", 0.0934, 0.0479, 0.0894], ["C", "4a", 0.1977, 0.1284, 0.5367], ["C", "4a", 0.2464, 0.0148, 0.6522], ["C", "4a", 0.2724, 0.1984, 0.7638], ["C", "4a", 0.2968, 0.1069, 0.6282], ["H", "4a", 0.1163, 0.2607, 0.7484], ["H", "4a", 0.0589, 0.1173, 0.1118], ["H", "4a", 0.0826, 0.1456, 0.786], ["H", "4a", 0.3827, 0.4275, 0.4522], ["H", "4a", 0.4936, 0.2106, 0.8159], ["H", "4a", 0.4911, 0.4116, 0.903], ["O", "4a", 0.091, 0.2817, 0.5535], ["O", "4a", 0.0876, 0.4751, 0.2904], ["O", "4a", 0.2724, 0.0983, 0.2613], ["O", "4a", 0.4036, 0.2368, 0.437], ["O", "4a", 0.4548, 0.1717, 0.6808], ["N", "4a", 0.2355, 0.2229, 0.5074], ["N", "4a", 0.3749, 0.0215, 0.241]], "relaxed_in": "r²SCAN+rVV10", "before_relaxation": {"source": "a measured one from the Crystallography Open Database", "space_group": "Cc", "cell": {"a": 3.854, "b": 14.985, "c": 14.476, "beta": 93.03}, "sites": [["C", "4a", 0, 0.014, 0], ["C", "4a", 0.045, 0.0735, 0.4726], ["C", "4a", 0.1219, 0.0412, 0.0854], ["C", "4a", 0.1906, 0.1321, 0.5362], ["C", "4a", 0.2764, 0.0179, 0.645], ["C", "4a", 0.2946, 0.2045, 0.7564], ["C", "4a", 0.3046, 0.1095, 0.6238], ["H", "4a", 0.027, 0.2202, 0.7347], ["H", "4a", 0.1358, 0.108, 0.1047], ["H", "4a", 0.2938, 0.156, 0.8117], ["H", "4a", 0.3568, 0.444, 0.4572], ["H", "4a", 0.393, 0.2633, 0.7872], ["H", "4a", 0.484, 0.4047, 0.8992], ["O", "4a", 0.0919, 0.2829, 0.5544], ["O", "4a", 0.1107, 0.4708, 0.2846], ["O", "4a", 0.33, 0.0905, 0.2571], ["O", "4a", 0.3858, 0.2412, 0.4405], ["O", "4a", 0.4715, 0.1689, 0.6793], ["N", "4a", 0.2204, 0.2261, 0.5088], ["N", "4a", 0.4182, 0.0157, 0.2365]]}}, "values": {"formation_energy_eV_per_atom": -0.15, "energy_above_hull_meV_per_atom": 578, "cohesive_energy_eV_per_atom": 4.74, "band_gap_eV": 2.74, "gap_is_direct": true, "least_direct_gap_eV": 2.74, "density_g_per_cm3": 1.73, "volume_Å3_per_atom": 9.51, "magnetic_order": "none", "covalent_groups_of_non_metals_per_formula_unit": {"C7H6N2O5": 1}, "dimensions_of_bonding": 0, "is_polar": true, "nearest_neighbours_Å": {"C–H": 1.08, "O–N": 1.22, "C–O": 1.33, "C–C": 1.38}, "neighbours": {"C1, C2 and C3": "1 H at 1.08 Å and 2 C at 1.38 to 1.39 Å (C–C–C 119 to 121°)", "C4 and C5": "2 C at 1.38 to 1.41 Å and 1 N at 1.46 Å", "C6": "3 H at 1.09 Å and 1 O at 1.45 Å", "C7": "1 O at 1.33 Å and 2 C at 1.40 and 1.41 Å", "H1, H2, H3, H4, H5 and H6": "1 C at 1.08 to 1.09 Å", "O1, O2, O3 and O4": "1 N at 1.22 to 1.23 Å", "O5": "2 C at 1.33 and 1.45 Å (119° apart)", "N1 and N2": "2 O at 1.22 to 1.23 Å (123 to 125° apart) and 1 C at 1.46 Å"}, "lowest_mixture_of_other_formulas": [{"formula": "NH4HCO3", "space_group": "Pccn", "share_of_atoms": 0.5, "formation_energy_eV_per_atom": -0.965, "structure_is_from": "the Materials Project"}, {"formula": "C", "share_of_atoms": 0.225}, {"formula": "C3H3O3N3", "space_group": "C2/c", "share_of_atoms": 0.2, "formation_energy_eV_per_atom": -0.711, "structure_is_from": "the Materials Project"}, {"formula": "CO2", "space_group": "Pa-3", "share_of_atoms": 0.075, "formation_energy_eV_per_atom": -1.384, "structure_is_from": "the Materials Project"}], "energy_above_that_mixture_meV_per_atom": 578}, "measured": ["The calculation began from the structure of COD 2100032 (Acta Crystallographica B, 2005, doi:10.1107/S0108768105009651).", "Measured: volume 10.44 Å³/atom (diffraction)."], "notes_on_the_results": {"notes": ["DFT reaches this structure both by itself and after a learned potential has taken the relaxation's first steps. No distortion of lower symmetry was looked for, except any that an order of spins or orbitals brings, so the crystal may be unstable against one.", "Its volume ends 9% smaller and its cell's a ends 8% shorter than in the measured structure from which it began. The calculation leaves out thermal and zero-point expansion.", "The strongest bonds, judged by their lengths, form separate C₇H₆O₅N₂ groups, and the shortest contact between those is H–O at 2.34 Å. Between atoms other than H it is O–O at 2.99 Å.", "No moments survive from a start with parallel spins.", "The band gap is direct, at a point near k = (0.22, 0.58, 0.01). The valence bands are as high at a point near k = (0.23, 0.6, −0.3), to within 0.01 eV. The conduction bands are as low at a point near k = (0.13, 1, 0.03), to within 0.01 eV. Here k is in the reciprocal axes of the conventional cell."]}, "run_times": {"relaxation_and_ground_state": ["The learned potential PET-MAD, first guess at the structure, which DFT may not use (40 atoms): 35 s on 4 vCPUs (AMD EPYC).", "r²SCAN+rVV10 single point, 2 runs (40 atoms, 24 k-points, spin-polarised): 11 s each on 16 vCPUs (AMD EPYC).", "r²SCAN+rVV10 relaxation, 5 runs (40 atoms): from 10 s (20 k-points, 2 steps) to 29 s (24 k-points, 14 steps) on 16 vCPUs (AMD EPYC), summing to 98 s.", "r²SCAN+rVV10 single point with band energies, 2 runs (40 atoms, 40 k-points): 13 s (bands at 27 k-points) and 19 s (bands at 56 k-points) on 16 vCPUs (AMD EPYC).", "Together these used 43 vCPU-minutes."]}}